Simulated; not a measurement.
{"formula": "HfWO4", "space_group": "Cmmm", "property": "a calculation that gave no result", "of": {"calculation": "the phonons' Boltzmann equation", "settings": {"functional": "r2SCAN+U", "temperature": 300, "grain": 100}}, "method": {"name": "the phonons' Boltzmann equation, for the crystal as relaxed in r²SCAN+U (U = 3 eV on W)", "program": "dft"}, "notes": ["Those differ slightly, which adds to the error of any difference between the runs, and can by itself fail a check.", "The remaining notes are on the crystal's structure and ground state.", "The gap in r²SCAN+U may be too narrow, but a U on Mo or W can also open a gap in a crystal that is really a metal.", "The magnetic orders were compared without spin–orbit coupling, which is strong on W, and can change which is lowest.", "r²SCAN+U can choose the wrong magnetic order, or give one to a crystal that really has none."], "caution": "Some of these results are doubtful; see the notes after them.", "structure": {"cell": {"a": 6.707, "b": 6.792, "c": 3.211}, "sites": [["Hf", "2a", 0, 0, 0], ["W", "2c", 0.5, 0, 0.5], ["O", "4h", 0.1996, 0, 0.5], ["O", "4i", 0, 0.3049, 0]], "relaxed_in": "r²SCAN+U (U = 3 eV on W)", "starting_structure": "a calculated one from the Alexandria database"}, "ground_state": {"method": "r²SCAN+U", "program": "dft", "energy_above_hull_meV_per_atom": 67, "magnetic_order": "antiferromagnetic"}, "notes_on_the_results": {"notes": ["The conductivity isn't settled, since the fitted force constants miss the harmonic forces by 80.2%, where the limit is 5%. That is a failure of the fit, which in a magnet or a metal can come of the electrons changing their state as the atoms move.", "The remaining notes are on the crystal's structure and ground state.", "A U works against bonds between atoms of Mo or W, and favours moments in their place: in our tests with r²SCAN, it removed the pairs of MoO₂'s measured structure, and took the real La₂Mo₂O₇ from 9 to 67 meV per atom above the hull. Here such atoms have moments and lie near enough to bond, so those moments, the structure and any gap may be false, and the crystal may seem more stable than it is."]}, "run_times": {"this_calculation": ["Drawing of randomly displaced supercells: 2 s on 4 vCPUs (Intel Xeon).", "r²SCAN+U single point, 79 runs (spin-polarised): from 34 s (36 atoms, 12 k-points) to 6.3 min (60 atoms, 12 k-points) on 16 vCPUs, summing to 2.2 h.", "r²SCAN+U single point (60 atoms, 2×2×2 k-mesh, spin-polarised): 44 min on 16 vCPUs (AMD EPYC).", "PBEsol+U single point, 6 runs (12 atoms, spin-polarised): from 11 s to 15 s (both of those: 4×4×4 k-mesh) on 4 vCPUs (AMD EPYC), summing to 79 s.", "PBEsol+U search for the lowest filling of the orbitals, 3 runs (12 atoms, 3×3×3 k-mesh, spin-polarised, light settings): 7 to 80 s each on 4 vCPUs (AMD EPYC), summing to 2.5 min.", "PBEsol+U relaxation (12 atoms, 4×4×4 k-mesh, spin-polarised, 8 steps): 31 s on 4 vCPUs (AMD EPYC).", "PBEsol+U relaxation, 2 runs (12 atoms, spin-polarised): 14 s (4×4×4 k-mesh, 6 steps) and 22 s (294 k-points, 2 steps) on 16 vCPUs (AMD EPYC).", "PBEsol+U single point with band energies, 3 runs (12 atoms, 294 k-points, spin-polarised): from 16 s (bands at 45 k-points) to 29 s (bands at 246 k-points) on 16 vCPUs (AMD EPYC), summing to 62 s.", "PBEsol+U DFPT permittivity and Born charges with their ground state (12 atoms, 5×5×5 k-mesh, 6×6×6 k-mesh for the field's response in a reduced basis, spin-polarised): 2.6 min on 16 vCPUs (AMD EPYC).", "phono3py, harmonic phonons, after a fit of force constants to given forces (6 atoms, 2,142 q-points): 16 s on 16 vCPUs (AMD EPYC).", "Together these used 49 vCPU-hours."]}}